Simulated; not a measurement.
{"formula": "ZrPd5", "space_group": "Cmmm", "property": "orbital make-up of the electronic states", "method": {"name": "r²SCAN, with Löwdin's projections of the states", "program": "our DFT code", "known_error": "In our tests on 61 crystals, our DFT code and VASP agreed within 0.05 eV on a centre and 1 point on a share nine times in ten, but another choice of orbitals often changes a share by 10 to 60% of itself, and typically moves a centre by 0.1 eV, or by 0.3 for an early metal's d and 0.7 for a metal's p."}, "notes": ["Our DFT code projects the states on free atoms' orbitals, made orthogonal by Löwdin's method, and our own script averages over energy, so counts and shares are approximate.", "A shell's centre is the mean energy of the middle 80% of its filled states, over all its element's atoms, and its marks are the means around their 10% and 90% points. Its count includes its share of the bonds, so a formally empty shell has one too.", "Energies are from the Fermi level, and states are counted down to −12 eV, or −17 for Zr 4d. A shell may have gaps between its marks, so its centre is a mean and needn't be a level. Weight in a distant band can pull a mark far out, and the centre too.", "Densities of states are of both spins, and are converged to about 5%, except beside narrow peaks and in dips. Those at the Fermi level are averaged over about 0.1 eV, so beside a steep edge they take in its tail.", "The rest of the states lies in shells that aren't named, such as most elements' outer s, or in no orbital, as between the atoms. Most metals' empty p shells aren't projected on, so their neighbours' counts and shares take in part of that weight."], "values": {"filled_shells": {"Zr 4d": {"electrons_per_atom": 2.7, "centre_eV": -3.25, "lower_mark_eV": -5.1, "upper_mark_eV": -1.0}, "Pd 4d": {"electrons_per_atom": 9.3, "centre_eV": -2.89, "lower_mark_eV": -4.8, "upper_mark_eV": -1.0}}, "states_at_the_fermi_level_per_eV_per_atom": 0.3, "mean_states_per_eV_per_atom_in_ranges_from_the_fermi_level": {"−1.5 to 0 eV": 1.09, "−0.3 to 0 eV": 0.44, "0 to 0.3 eV": 0.33, "0 to 1.5 eV": 0.35}, "shares_at_the_fermi_level_percent": {"Pd 4d": 52, "Zr 4d": 19, "the rest": 30}, "states_at_the_fermi_level_per_eV_per_atom_of_its_element": {"Zr 4d": 0.33, "Pd 4d": 0.18}}, "structure": {"cell": {"a": 4.002, "b": 11.763, "c": 4.001}, "sites": [["Zr", "2a", 0, 0, 0], ["Pd", "2c", 0.5, 0, 0.5], ["Pd", "4i", 0, 0.3359, 0], ["Pd", "4j", 0, 0.1671, 0.5]], "relaxed_in": "r²SCAN", "starting_structure": "a calculated one from the Open Quantum Materials Database"}, "ground_state": {"method": "r²SCAN", "program": "our DFT code", "energy_above_hull_meV_per_atom": 0, "magnetic_order": "none"}, "notes_on_the_results": {"notes": ["Within 1.5 eV of the Fermi level the density of states, per eV and atom and averaged over about 0.1 eV, is highest (1.78) at the lower end of that range. Within 1.5 eV of the Fermi level it is lowest (0.23) at +1.20 eV."]}, "run_times": {"this_property": ["Our DFT code, r²SCAN single point with density of states (6 atoms, 9×9×9 k-mesh, 4,624-point k-mesh for the density of states): 22 s on 16 vCPUs (AMD EPYC)."]}}